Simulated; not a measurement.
{"formula": "SrNiSn3", "space_group": "I4mm", "property": "phonon-limited electrical resistivity", "method": {"name": "Harmonic phonons and their coupling to the electrons by linear response in PBEsol, with spin–orbit coupling, and then the Boltzmann equation, whose result our own script scales to the converged plasma energy", "program": "dft", "known_error": "In our tests on 16 heavy metals it gave 0.6 to 1.3 times the measured resistivities, and typically 0.85 times."}, "notes": ["The mesh of phonons stands for a supercell 13 Å wide. The electrons' smearing of 0.4 eV, with which the phonons were calculated, can hide a weak charge-density wave. For the sums over the Fermi surface, the phonons and their coupling were interpolated onto a much denser mesh.", "The resistivity that is given without an axis is the inverse of the conductivity's mean over directions, the mean free path is a mean too, and the plasma energy a root mean square.", "In our tests on 19 superconductors, which were without spin–orbit coupling, λ in PBEsol missed the value inferred from experiment by a factor of 1.4 on average.", "It's in PBEsol since we don't run r²SCAN's linear response with spin–orbit coupling."], "caution": "Some of these results are doubtful; see the notes after them.", "structure": {"cell": {"a": 4.74, "c": 10.919}, "sites": [["Sr", "2a", 0, 0, 0], ["Ni", "2a", 0, 0, 0.3408], ["Sn", "2a", 0, 0, 0.5688], ["Sn", "4b", 0, 0.5, 0.2499]], "relaxed_in": "r²SCAN", "starting_structure": "a measured one from the Crystallography Open Database"}, "values": {"resistivity_300K_microohm_cm": 21, "resistivity_by_axis_300K_microohm_cm": {"a": 19, "c": 26}, "resistivity_rise_300K_percent_per_K": 0.35, "resistivity_77K_microohm_cm": 4.1, "resistivity_of_8nm_wire_along_best_of_three_axes_300K_microohm_cm": 40, "current_weighted_mean_free_path_300K_nm": 10, "drude_lifetime_300K_fs": 14, "electronic_thermal_conductivity_by_wiedemann_franz_300K_W_per_m_K": 35, "plasma_energy_eV": 4.1, "plasma_energy_by_axis_eV": {"a": 4.3, "c": 3.7}, "root_mean_square_fermi_speed_1e6_m_per_s": 0.65, "states_of_both_spins_at_fermi_level_per_eV_per_atom": 0.36, "electron_phonon_coupling_lambda": 0.31, "transport_electron_phonon_coupling": 0.31, "phonon_energy_below_which_half_of_the_transport_coupling_lies_meV": 11, "phonon_energy_below_which_half_of_the_resistivity_at_77K_lies_meV": 10}, "ground_state": {"method": "r²SCAN", "program": "dft", "energy_above_hull_meV_per_atom": 7, "magnetic_order": "none"}, "notes_on_the_results": {"notes": ["The values aren't for the structure given, but for the one to which it relaxes again in PBEsol without spin–orbit coupling, where its volume is 2.4% smaller.", "In μΩ cm, the resistivity is 1207 times the transport coupling, λ_tr, over the square of the plasma energy in eV, times 0.98 for how fully 300 K excites the phonons, and times 0.96 for the rest: the current favours the states that scatter least, and the bands change within kT of the Fermi level. The rise with temperature and the value at 77 K are by Ziman's formula, which at 77 K lay 10 to 80% above the full Boltzmann equation in our tests.", "The wire is a square one along a, the best of three directions at right angles, whose walls scatter every electron diffusely. Wires in other directions may differ: in our two tests on cubic metals, they gave up to 7% more in NiAl, and about twice as much in ReO₃.", "The mean free path isn't scaled to the converged plasma energy, and its convergence with the mesh for the Fermi surface wasn't checked. With an eighth of the points on the mesh for the Fermi surface, the resistivity comes out within 1%, and the wire's differs by 1%. The full mesh's density of states is within 3% of the converged one. The phonons' own mesh wasn't refined. At q = (0.5, 0, 0.5) in the reciprocal axes of the cell that is given, where a distortion would double the primitive cell, the phonons are merely interpolated, so an instability there could be missed."]}, "run_times": {"this_property": ["PBEsol single point, 2 runs (5 atoms): 5 s (75 k-points) and 18 s (864 k-points) on 4 vCPUs (Intel Xeon).", "PBEsol relaxation (5 atoms, 400 k-points, 6 steps): 15 s on 4 vCPUs (Intel Xeon).", "PBEsol+SOC DFPT electron–phonon coupling with its ground state, Boltzmann resistivity and Eliashberg equations (5 atoms, 128 k-points, 16-point q-mesh, 3,456-point fine k- and q-mesh): 1.8 h on 60 vCPUs (Intel Xeon).", "Together these used 109 vCPU-hours."]}}